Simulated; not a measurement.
{"formula": "Mg2Ni3Sn2", "space_group": "R3m", "property": "plasma frequency and Fermi velocity", "method": {"name": "r²SCAN", "program": "The DFT code and BoltzTraP2 26.3.1", "known_error": "In our tests on 28 metals, its plasma frequencies missed the measured ones by 13% in the median and were mostly too high, most of all in the magnets Fe and FeSn, at 1.7 and 2.6 times the measured."}, "notes": ["BoltzTraP2 interpolated the bands from 512 irreducible k-points. The sums over the Fermi surface are at 300 K, without spin–orbit coupling. The plasma frequency is Drude's, unscreened. All electrons are taken to have one mean free path λ, which isn't calculated. Correlations that make electrons heavier are left out."], "structure": {"cell": {"a": 4.31, "c": 20.846}, "sites": [["Mg", "3a", 0, 0, 0], ["Mg", "3a", 0, 0, 0.4903], ["Ni", "3a", 0, 0, 0.125], ["Ni", "3a", 0, 0, 0.6166], ["Ni", "3a", 0, 0, 0.8712], ["Sn", "3a", 0, 0, 0.2485], ["Sn", "3a", 0, 0, 0.7438]], "relaxed_in": "r²SCAN", "starting_structure": "a calculated one from the Open Quantum Materials Database"}, "values": {"plasma_frequency_eV": 5.09, "rms_fermi_velocity_1e5_m_per_s": 5.64, "resistivity_times_mean_free_path_1e-16_ohm_m2": 11.9, "lowest_plasma_frequency_eV": 4.48, "highest_plasma_frequency_eV": 5.37, "resistivity_times_mean_free_path_along_best_axis_1e-16_ohm_m2": 11.2, "resistivity_times_mean_free_path_along_worst_axis_1e-16_ohm_m2": 13.7}, "ground_state": {"method": "r²SCAN", "program": "dft", "energy_above_hull_meV_per_atom": 0, "magnetic_order": "none"}, "notes_on_the_results": {"notes": ["The plasma frequency is 5.37 eV in the ab plane and 4.48 along c, with a root mean square of 5.09. On their own k-mesh, these sums have 0.50 states per eV and atom at the Fermi level.", "The resistivity times λ is 11.2 × 10⁻¹⁶ Ω m² in the ab plane and 13.7 along c, with a harmonic mean of 11.9."]}, "run_times": {"this_property": ["r²SCAN single point with band energies, 2 runs (7 atoms, 500 k-points): 21 s (bands at 98 k-points) and 36 s (bands at 213 k-points) on 4 vCPUs (AMD EPYC).", "r²SCAN single point with band energies, 3 runs (7 atoms, 500 k-points): from 12 s to 16 s (both of those: bands at 320 k-points) on 16 vCPUs (AMD EPYC), summing to 43 s.", "BoltzTraP2, band interpolation and Boltzmann transport, 3 runs (7 atoms, 5 bands): from 8 s (98 irreducible k-points) to 13 s (512 irreducible k-points) on 4 vCPUs (Intel Xeon), summing to 29 s.", "Together these used 17 vCPU-minutes."]}}